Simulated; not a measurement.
{"formula": "Y2Pd3Ag4", "space_group": "C2/m", "property": "electric field gradients and quadrupole couplings", "method": {"name": "r²SCAN", "program": "our DFT code", "known_error": "In our tests on 74 crystals, 83 quadrupole couplings of various elements lay typically 10% from the measured ones, and within 25% four times in five, though small ones can be far off."}, "notes": ["The gradients are for atoms at rest. Vzz is the tensor's principal value of largest size. A coupling is the size of eQVzz/h, for the isotope's tabulated quadrupole moment Q (Stone, IAEA, INDC(NDS)-0833, 2021). A site's number counts its element's sites in the structure's order."], "caution": "Some of these results are doubtful; see the notes after them.", "values": {"sites": {"Y": {"Vzz_1e21_V_per_m2": 2.05, "asymmetry": 0.89}, "Pd1": {"Vzz_1e21_V_per_m2": -13.5, "asymmetry": 0.0, "Vzz_axis": "at 89° to its shortest bond (to Y)", "isotope": "105Pd", "quadrupole_coupling_size_MHz": 215, "highest_NQR_line_MHz": 64.5}, "Pd2": {"Vzz_1e21_V_per_m2": -5.91, "asymmetry": 0.59, "Vzz_axis": "along a", "isotope": "105Pd", "quadrupole_coupling_size_MHz": 94.2, "highest_NQR_line_MHz": 26.7}, "Ag1": {"Vzz_1e21_V_per_m2": 3.35, "asymmetry": 0.74}, "Ag2": {"Vzz_1e21_V_per_m2": 2.3, "asymmetry": 0.11}}}, "structure": {"cell": {"a": 9.837, "b": 4.191, "c": 8.85, "beta": 114.38}, "sites": [["Y", "4i", 0.3294, 0, 0.7651], ["Pd", "2a", 0, 0, 0], ["Pd", "4i", 0.3418, 0, 0.4448], ["Ag", "4i", 0.0036, 0, 0.3392], ["Ag", "4i", 0.3325, 0, 0.1105]], "relaxed_in": "r²SCAN", "starting_structure": "a calculated one from the Alexandria database"}, "ground_state": {"method": "r²SCAN", "program": "our DFT code", "energy_above_hull_meV_per_atom": 66, "magnetic_order": "none"}, "notes_on_the_results": {"notes": ["By Löwdin's projections, Pd1's d orbitals hold 9.44 electrons, and dxy + dx²−y² − (dxz + dyz)/2 − dz² is −0.05, with z along the axis of Vzz; Pd2's d orbitals hold 9.42 electrons, and dxy + dx²−y² − (dxz + dyz)/2 − dz² is −0.02, with z along the axis of Vzz. These counts move charge from anions to cations, so they compare only between sites with like neighbours, and to about 0.03 electron. A positive imbalance makes Vzz more positive, but uneven p orbitals, which aren't counted, often outweigh it.", "The gradient at Pd1 and Pd2 is what is left of large parts that cancel. In our repeats of gradients over 0.3 × 10²¹ V/m² that passed our other checks, our DFT code's and VASP's sizes differed by over a quarter at 3 of 36 sites of Pd and 12 of 55 of Pt.", "At Y, Ag1 and Ag2, a coarser mesh of k-points may change the gradient by up to a quarter, or by 0.04 × 10²¹ V/m² where it is small.", "Where the asymmetry is near 1, Vzz's sign and axis say little."]}, "run_times": {"this_property": ["Our DFT code, r²SCAN single point with electric field gradients, 2 runs (9 atoms): 22 s (1,200 k-points) and 41 s (2,560 k-points) on 16 vCPUs (AMD EPYC).", "Our DFT code, r²SCAN single point (9 atoms, 576 k-points): 19 s on 16 vCPUs (AMD EPYC).", "Together these used 22 vCPU-minutes."]}}